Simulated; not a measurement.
{"what": "One He atom of 8 eV hits bare W(100), along the normal, as an ion from a plasma would", "aimed_at": "point 9 of an evenly scattered sequence", "series": "Other records change one of the energy, the projectile, the angle, the aim and the surface.", "method": "Born–Oppenheimer dynamics on r²SCAN forces from plane-wave PAW DFT in VASP, at a cutoff of 400 eV, with the PAW files W_sv_GW and He_GW, one k-point off Γ, Gaussian smearing of 0.2 eV and no dipole correction. Our script moved the atoms by velocity Verlet, with a varying time step. The slab was relaxed in r²SCAN, to forces of 0.04 eV/Å, and starts at rest, with no thermal or zero-point motion. The He arrives as a neutral atom with 8 eV far from the surface, and stands for an ion that has been neutralised on its way in. The atoms at the slab's back are on weak springs, with friction and a mass of at least 16 daltons, so that they take up the shock as a deep solid would. Atoms over 3.6 Å to the side of the first contact have a weaker friction, which takes up what would have spread sideways, unless the projectile has touched them or they're off their sites. Spin-polarised states are tried as atoms come loose, but only for H and for those with two or more unpaired electrons when free, and not always for fast ones, which can be taken out from 1 Å beyond a bond's length. If a trial's state is lower, and the atom or group that gains the moment is loose, that gets the difference back as motion, having been pulled back by too high a state. Otherwise the difference is lost. Whatever comes clear of the slab is taken out of the cell, and its energy is corrected for the rest of its way by calculating it and the slab apart. The run ends 60 fs after the last atom had 1 eV or was on its way out, or at a limit of time or steps. It goes on for up to 510 fs after the hardest collision while a halogen, or a projectile heavier than He, is driven in and most of the energy is potential, since it may then rebound. If a bond has changed, an atom other than H is over 2 Å from its place, or the slab has gained or lost an atom, it's then relaxed with its back held, which is a sudden quench.", "surface": "The slab was cut from the bulk crystal, with 7 atomic layers. The lowest 2 are held at the bulk's places. The cell is narrower than the usual one, in which the electrons converged too slowly. That should matter little, since He of this energy hardly moves W. For this impact it was thickened by 1.6 Å of its crystal. The cell is W₆₄, over 80 Å², and 11.1 Å thick. Here only 8 atoms count as its back, and the rest are free. In r²SCAN its top layer relaxed into the c(2×2) zigzag, with its atoms 0.28 Å to either side of their ideal places.", "known_errors": "This is one trajectory, and no yield or mean. The first collision changes smoothly with the aim and the energy, but what leaves and what damage stays can change wholly with a shift of a few tenths of an Å, as a real surface's vibrations would bring. The surface is undamaged, where one under a plasma is soon disordered. The electrons stay in their ground state, so an ion's neutralisation energy and any heating of the electrons are left out. Along the part of its path that lies no more than 1 Å outside the slab, Lindhard and Scharff's formula puts the projectile's loss to them at 0.5 eV (7% of its energy), which is only a rough guide for so slow an atom. The usual cells' sizes and frictions were tested with the learned potential NEP89 and a ZBL repulsion, on 780 impacts of Ar at 25 to 75 eV on 13 surfaces, against cells of about 800 to 1,500 atoms, which for the amorphous ones were wider but no deeper. The projectile's fate was the same in 97%, and the energy that it kept differed by a mean 0.4% of the impact's. Where either cell lost an atom off its top, both lost as many in about 70%. The counts of broken bonds differed by 28% of their mean. In r²SCAN this method passed our check against measured scattering and trapping of noble gases on Pt and W, which doesn't test damage or sputtering. For Xe of 4 to 14 eV on Pt(111), the 89 of 96 trajectories that left at the measured angles lost a mean 47% of their energy, against 53% measured at 800 K (Rettner, Barker and Bethune, Phys. Rev. Lett. 67, 2183 (1991), read off a later replot). Their mean error was 11% of the loss, and 34% of its larger changes, of which 94% had the right sign. That met the mark that we had set beforehand. Of He atoms of 8, 15 and 25 eV on W(100), in a narrower cell of 64 atoms with the c(2×2) reconstruction, 0 of 32, 4 of 32, 9 of 32 weren't reflected, which a thin slab and a short run overstate, against 1%, 6%, 20% measured (van Gorkum and Kornelsen, Radiat. Eff. 52, 25 (1980)). That met the mark that we had set beforehand.", "depths": "Depths count down from the host's top, which is the highest atom of its own elements in the slab at rest, outside any loose molecule, and are negative above that. Bonds are judged by distance.", "first_atoms_near_the_line_of_flight_in_r²SCAN": [{"atom": "W", "depth_Å": 0.0, "off_the_line_by_Å": 1.18, "bonded_to": "9 W", "its_shortest_bond_Å": 2.49, "Bader_charge_e": -0.11}, {"atom": "W", "depth_Å": 1.5, "off_the_line_by_Å": 1.37, "bonded_to": "13 W", "its_shortest_bond_Å": 2.49, "Bader_charge_e": 0.07}, {"atom": "W", "depth_Å": 1.5, "off_the_line_by_Å": 1.96, "bonded_to": "13 W", "its_shortest_bond_Å": 2.49, "Bader_charge_e": 0.07}, {"atom": "W", "depth_Å": 3.1, "off_the_line_by_Å": 1.04, "bonded_to": "14 W", "its_shortest_bond_Å": 2.71, "Bader_charge_e": 0.02}], "outcome_in_r²SCAN": "The He is reflected, and keeps 6.89 eV (86.2% of its energy). Nothing else leaves within 124 fs. No bond is left broken or new.", "the_trajectory_in_r²SCAN": {"fs": 124, "steps": 88, "the_projectile's_greatest_depth_Å": 0.24, "its_closest_approaches_Å": {"W": 1.38}, "what_came_clear": [{"what": "He", "through": "the top", "clear_after_fs": 60, "kinetic_energy_far_away_eV": 6.89, "degrees_from_the_normal": 20, "turned_by_degrees": 160, "cost_of_the_rest_of_its_way_when_taken_out_eV": -0.01}], "greatest_kinetic_energy_of_one_of_the_slab's_atoms_eV": {"W": {"in_the_trajectory": 0.39, "from_a_head-on_collision_of_two_free_atoms": 0.67}}, "where_the_energy_is_at_the_end_eV": {"the_motion_of_all_that_left": 6.89, "the_motion_of_all_that_stayed": 0.39, "potential_energy": 0.59, "taken_up_by_friction": 0.09, "lost_by_the_total's_error": 0.03}, "some_steps": {"columns": ["fs", "the projectile's depth, Å", "its kinetic energy, eV", "its nearest atom, Å", "the slab's kinetic energy, eV", "the potential energy, eV"], "rows": [[0.7, -3.27, 7.97, "W 3.48", 0.0, 0.03], [4.0, -2.62, 7.88, "W 2.88", 0.0, 0.12], [7.3, -1.97, 7.67, "W 2.30", 0.0, 0.33], [10.8, -1.32, 7.0, "W 1.78", 0.0, 1.0], [14.6, -0.69, 4.32, "W 1.44", 0.03, 3.69], [19.1, -0.24, 4.51, "W 1.73", 0.13, 3.36], [23.8, 0.05, 2.29, "W 1.44", 0.21, 5.51], [25.9, 0.13, 1.19, "W 1.38", 0.3, 6.56], [37.1, -0.18, 3.54, "W 1.77", 0.83, 3.65], [45.8, -1.37, 6.01, "W 2.13", 0.84, 1.18], [53.2, -2.59, 6.78, "W 2.87", 0.7, 0.52], [60.3, -3.81, 6.88, "W 3.91", 0.54, 0.55], [100.5, null, null, null, 0.27, 0.74]]}}, "the_hardest_collision": {"about": "The step with the greatest force on the projectile, before anything had left. Its potential energy counts from the slab at rest and the projectile far away, and is a single point in each method on r²SCAN's structures. ", "fs": 25.9, "depth_Å": 0.13, "nearest_atom": "W", "distance_Å": 1.38, "r²SCAN_force_eV_per_Å": 14.9, "the_projectile's_kinetic_energy_eV": 1.19, "potential_energy_eV": {"r²SCAN": 6.56, "r²SCAN+rVV10": 6.5, "PBEsol": 6.19, "RPBE": 7.01}, "the_methods'_spread": "0.82 eV, which is 10% of the impact's energy"}, "starting_structure": {"about": "36 atoms at and beneath the first contact, relaxed in r²SCAN. All places are in Cartesian Å, with x and y from the aim, and z from the host's top. The line of flight crosses x = y = 0 at z = 2.00.", "cell": [[0.0, 8.942, 0.0], [-8.942, -4.471, 0.0], [0.0, 0.0, 25.1]], "atoms": ["W -0.92 -0.75 0.00", "W 1.29 2.05 0.00", "W 1.29 -2.42 0.00", "W 3.55 -0.74 0.00", "W -3.18 2.05 0.00", "W -0.92 3.72 0.00", "W -3.18 -2.42 0.00", "W 3.55 3.73 0.00", "W 1.30 -0.43 -1.50", "W -0.93 1.73 -1.50", "W -0.93 -2.74 -1.50", "W -3.17 -0.43 -1.50", "W 3.54 1.73 -1.50", "W 1.30 4.04 -1.50", "W 3.54 -2.74 -1.50", "W -3.17 4.05 -1.50", "W -0.93 -0.48 -3.10", "W 1.30 1.79 -3.10", "W 1.30 -2.68 -3.10", "W 3.54 -0.48 -3.10", "W -3.17 1.79 -3.10", "W -0.93 3.99 -3.10", "W -3.17 -2.68 -3.10", "W 3.54 3.99 -3.10", "W 1.31 -0.46 -4.66", "W -0.92 1.77 -4.66", "W -0.92 -2.70 -4.66", "W -3.16 -0.46 -4.66", "W 3.55 1.77 -4.66", "W 1.31 4.01 -4.66", "W 3.55 -2.70 -4.66", "W -3.16 4.01 -4.66", "W -0.92 -0.46 -6.27", "W 1.31 1.78 -6.27", "W 1.31 -2.69 -6.27", "W 3.55 -0.46 -6.27"]}, "run_times": ["r²SCAN relaxation in VASP, 3 runs (64 atoms): 2,251 to 3,655 s each on 32 vCPUs (AMD EPYC).", "single points of a free atom or molecule in VASP, in several spin states (r²SCAN) (1 atoms): 33 s on 16 vCPUs (AMD EPYC).", "a leg of a r²SCAN trajectory in VASP (65 atoms): 7,816 s on 32 vCPUs (AMD EPYC).", "single points in VASP (r²SCAN, r²SCAN+rVV10, PBEsol, RPBE), 2 runs (64 to 65 atoms): 1,292 to 1,301 s each on 32 vCPUs (Intel Xeon).", "single points of a free atom or molecule in VASP, in several spin states (r²SCAN, r²SCAN+rVV10, PBEsol, RPBE) (1 atoms): 79 s on 16 vCPUs (AMD EPYC).", "r²SCAN single point in VASP, with Bader's charges by critic2 (64 atoms): 726 s on 32 vCPUs (Intel Xeon)."]}